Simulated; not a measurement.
{"material": "amorphous Zr₆₄Al₁₇Sr₁₄La₅ oxynitride with 38% N", "nominal_atomic_percent": {"Al": 6.88, "La": 2.02, "N": 22.62, "O": 36.9, "Sr": 5.67, "Zr": 25.9}, "how_its_cells_were_made": "The learned potential PET-MAD-S 1.6 cooled 6 melts of about 102 atoms (starting temperature 3800 to 4200 K) at 84 to 93 K/ps, with its pressure corrected to DFT's, to 45% of their starting temperature, and then to 300 K in a few ps. VASP, in r²SCAN+rVV10 without spin, then relaxed each glass's atoms and volume at 0 K. Springs kept the hot anions from pairing. So fast a quench leaves more disorder than a real glass has, and the composition may really crystallise or unmix.", "cell": "Number 4 of 6. One cell's values scatter about the glass's.", "atoms_in_the_cell": {"Al": 7, "La": 2, "N": 23, "O": 37, "Sr": 6, "Zr": 26}, "structure": {"method": "A learned potential's quench, last relaxed in r²SCAN+rVV10 by our DFT code.", "cubic_cell_side_angstrom": 11.362, "positions_angstrom": {"Al": [[4.39, 0.62, 3.77], [1.94, 6.8, 2.17], [2.3, 4.59, 5.87], [5.7, 5.58, 9.41], [7.73, 4.33, 11.19], [1.67, 1.92, 4.82], [8.42, 1.53, 7.08]], "La": [[10.67, 10.54, 6.78], [7.69, 7.64, 4.75]], "N": [[5.44, 0.85, 10.59], [2.68, 4.8, 10.59], [0.8, 5.86, 5.37], [0.82, 2.35, 0.44], [5.78, 7.08, 3.61], [5.1, 4.06, 8.48], [7.45, 0.71, 8.42], [0.57, 8.35, 6.76], [2.52, 7.74, 0.71], [2.05, 2.86, 6.66], [8.1, 2.16, 3.73], [7.66, 3.2, 6.77], [9.75, 0.27, 2.47], [10.36, 3.34, 5.15], [0.4, 5.76, 2.04], [5.22, 1.6, 7.12], [6.16, 0.59, 2.4], [2.15, 11.15, 11.34], [4.58, 7.02, 9.58], [3.13, 1.6, 9.25], [4.15, 10.5, 7.81], [8.71, 0.32, 5.68], [10.36, 4.83, 7.88]], "O": [[1.46, 11.09, 7.76], [2.44, 8.97, 9.51], [9.28, 5.09, 3.28], [10.05, 7.6, 3.6], [3.03, 0.8, 5.05], [7.71, 3.66, 9.53], [7.96, 10.39, 11.2], [3.2, 5.72, 2.65], [3.7, 7.98, 6.74], [4.04, 4.81, 5.63], [0.74, 1.49, 3.29], [0.23, 1.17, 5.78], [5.63, 11.2, 4.96], [9.6, 9.68, 8.96], [2.17, 5.36, 7.65], [6.94, 6.45, 8.33], [6.28, 3.98, 4.48], [0.8, 3.04, 9.03], [10.74, 0.23, 10.72], [7.96, 9.54, 3.29], [10.0, 1.44, 8.02], [7.33, 2.91, 0.73], [0.61, 6.86, 9.53], [4.38, 2.29, 3.2], [6.59, 5.66, 10.94], [9.69, 8.23, 0.94], [10.9, 9.82, 4.5], [1.86, 3.65, 4.2], [0.51, 9.95, 1.72], [9.18, 5.28, 0.22], [8.25, 5.73, 5.95], [6.42, 9.44, 8.83], [6.37, 8.94, 6.23], [3.64, 10.58, 2.94], [1.99, 8.13, 3.44], [4.61, 9.78, 0.34], [5.41, 4.48, 1.98]], "Sr": [[2.89, 3.47, 1.59], [0.02, 4.55, 10.71], [0.18, 9.14, 10.66], [5.07, 6.82, 1.03], [4.34, 8.88, 4.58], [8.03, 8.06, 10.19]], "Zr": [[3.15, 0.99, 7.18], [5.5, 3.47, 6.44], [0.44, 7.94, 4.7], [2.64, 9.74, 1.45], [8.33, 4.87, 7.81], [0.09, 4.64, 3.92], [4.85, 5.32, 3.74], [6.11, 2.18, 9.18], [11.29, 2.87, 7.16], [6.19, 11.01, 0.64], [7.43, 0.04, 3.93], [9.93, 9.59, 2.61], [2.37, 9.23, 7.61], [2.63, 6.83, 10.21], [10.09, 1.36, 4.26], [5.4, 8.01, 7.95], [3.79, 10.99, 10.03], [0.42, 6.32, 7.56], [6.4, 2.71, 2.5], [8.95, 11.32, 9.76], [1.12, 1.33, 10.15], [6.11, 10.89, 7.17], [0.21, 0.68, 1.52], [8.38, 3.95, 4.76], [2.92, 3.75, 8.9], [9.87, 6.36, 1.81]]}}, "density": {"method": "The volume that VASP's r²SCAN+rVV10 gave after the learned potential's quench.", "known_error": "It was 4% from the measured density (root mean square) in 45 oxide glasses and dense films.", "g_per_cm3": 4.84}, "thermal_conductivity": {"method": "Calculated by the harmonic theory of Allen and Feldman, in r²SCAN+rVV10 without spin, by our plane-wave PAW DFT code. That relaxed the cell's atoms again at its volume, to 0.003 eV/Å, and found its force constants by perturbation theory, at 500 eV and Γ. They were interpolated to 4×4×4 wavevectors, with the long-ranged forces of the Born charges. A mode's diffusivity sums its couplings to the others by the heat flux, and we gave that sum's delta function a Gaussian's standard deviation of 1.1 meV, which is four spacings of the lower half of the modes. The modes have Bose–Einstein statistics, and the structure is frozen at every temperature. Anharmonicity, the long free paths of sound waves, any electrons' heat and a film's interfaces are left out.", "known_error": "It usually reads low, and it failed its check on films. For about 55 bulk oxide glasses at room temperature, it gave a median 0.8 of the measured value, and 0.65 to 1.1 for eight in ten. About a quarter of those were measured as diffusivities, which we multiplied by our own heat capacities. For 19 oxide and nitride films the median was 0.8 too, but that range was 0.5 to 1.6, and it predicted the changes between one laboratory's films no better than assuming none. In–Zn and In–Ga–Zn oxides read 0.45 to 0.75, and no oxide of Hf or Zr could be checked. Other temperatures are nearly unchecked, and the cold values can be much lower still, as Si₃N₄'s was at 100 K.", "at_300_k_w_per_m_k": 0.778, "along_x_y_and_z_at_300_k_w_per_m_k": [0.772, 0.776, 0.786], "by_temperature_w_per_m_k": {"100 K": 0.392, "150 K": 0.539, "200 K": 0.646, "250 K": 0.723, "300 K": 0.778, "400 K": 0.847, "500 K": 0.885, "600 K": 0.908}}, "dielectric_response": {"method": "Perturbation theory in r²SCAN+rVV10 by our DFT code, on a shifted 2×2×2 mesh, with the ions' part from the harmonic modes at Γ. One soft mode can dominate that part in a cell.", "known_error": "These weren't themselves checked against measurements. In 356 oxide cells both constants were a median 2% above those of a method in VASP, whose static constant erred by about 25% against measured oxides. That one was 1.6 to 1.8 times too high for five of nine films with much La or Zr, and only 0.4 to 0.6 of the four highest measured constants, those of Nb₂O₅, SrTa₂O₆, LaLuO₃ and a bismuth borate.", "electronic_dielectric_constant": 4.96, "static_dielectric_constant": 17.5, "mean_born_charges_e": {"Al": 2.88, "La": 4.15, "N": -3.14, "O": -2.48, "Sr": 2.6, "Zr": 4.6}}, "run_times": ["r²SCAN+rVV10 relaxation, perturbation theory with a field and Allen–Feldman sums in our DFT code (101 atoms): 623 s on 16 vCPUs (AMD EPYC)."]}